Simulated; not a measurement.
{"film": "Mo2N", "face": "β-Mo₂N(001)", "precursor": "MoO2Cl2", "co_reactants": ["NH3"], "about": "A calculated cycle of thermal atomic layer deposition (ALD), in growth on one face of the film itself, so it says nothing of nucleation on another material. Its values are calculated, and use a measurement only where they say so. The precursor and the process may never have been tried, and volatility wasn't calculated. * marks an adsorbed species, (g) a gas and (s) a solid. Formulas show which atoms are joined, and no multiple bonds.", "caveat": "In rev-vdW-DF2's tests of this slab with Cl, CO and an adatom, a finer k-mesh than the energies' moved an energy of adsorption by up to 0.03 eV (1.3%), a wider cell (where the site was the same) by 0.01 eV (0.4%), and more held layers by 0.01 eV (0.6%), where the percentages are of those energies' mean size. In rev-vdW-DF2 3.5% of the bulk crystal's phonon modes are imaginary, down to 125i cm⁻¹, so it may distort, though this slab didn't. By that functional's static energies this ending would take up more N wherever the film is stable, so a lone fragment here binds to a face that would probably be partly covered. Vibrations are taken on a rigid slab, so by the reduced mass the stretch of a bond to one of its N, other than H's, can be a quarter or more too low. The film is taken to be this form of the crystal, though it may grow in another, or be amorphous.", "series": ["Thermal ALD on β-Mo₂N(001) with NH3, in which the metal's precursor changes", "Thermal ALD on β-Mo₂N(001) from MoO2Cl2, in which the co-reactant changes", "Thermal ALD from MoO2Cl2 and NH3, in which the film or its face changes"], "conditions": "MoO2Cl2 at 10 Pa for 2 s, then NH3 at 100 Pa for 10 s, each followed by 5 s in vacuum.", "method": {"slab": "The slab was cut from the crystal at rev-vdW-DF2's lattice (a = 4.244, c = 7.987 Å), and is 10.3 Å thick, with its lowest 67% of atoms held and Mo and N outermost. In rev-vdW-DF2 it had the lowest surface energy of 12 endings with the film's own formula, of 8 low-index faces that aren't polar, each in its smallest cell.", "dft": "Plane-wave PAW DFT in our DFT code. Each adsorbed fragment and each step was calculated alone on a slab about 11 to 14 Å wide. Learned potentials proposed poses and paths, and rev-vdW-DF2 gave the structures and the adsorbates' harmonic vibrations. r²SCAN+rVV10, optB88-vdW and RPBE are single points on those. optB88-vdW is close kin to rev-vdW-DF2, so their agreement shows little. RPBE has no dispersion, and can leave a molecule unbound on those structures, which acts as a false barrier to its landing, so its kinetics means little for bulky precursors.", "network": "The steps were listed by rule: the loss of each ligand, the scissions of small fragments, chosen transfers of H and of ligands, and the ways to volatile products. A step outside that list may be faster. A metal complex or silane that any of our cycles doses is taken only in the pose in which it lands, even where a step makes it on the face. Some have a form that is lower by 0.2 to about 2 eV, so such a step can be far too slow. On a nitride the metal can also take one NH3, or a fragment of it, which may have fewer H as ligands leave. It keeps that while its other ligands leave in one assumed order. The metal and its N then join a nitride as at a kink, bare or with one adsorbed O, or in the further run with one halogen, and nitrides can grow in every run. No N bridges two adsorbed metal atoms, and the slab's own N can be bonded to, but leaves only by way of the solid. An amine or a hydrazine gives the metal N only by breaking on the face. For crowding, species with only N, H and the metal count as a co-reactant's, whichever reactant brought their N.", "rates": "Harmonic transition-state theory, on the adsorbates' own modes less a saddle's lowest, with those under 50 cm⁻¹ raised to that, and ideal gases with their full entropy. There's no tunnelling, and equivalent paths count once. Diffusion and a molecule's landing in its adsorbed state are assumed to have no barrier. An atom joins or leaves a solid, with no barrier, as a bare adatom. On a flat face a lone one usually lies well above the solid, so the last ligand may leave more easily at a real step or island. A metal atom can also do so with one of the face's O, as at a kink, and in a further run with one halogen. Either can give etching, which may or may not be real. Where DFT's layers of a compound film's own elements, or of Al or Zn, gather into islands, atoms also pass straight between those and the solids, which can speed etching as well as growth, though a step's values are a lone adatom's. Other atoms first have to leave theirs.", "simulation": "Our own mean-field rate equations, with 15 sites a nm² and nothing fitted to measurements, ran from the clean face for up to 100 cycles. Residues can go on building up for thousands, so even a growth that isn't marked as still changing may later fall, or stop. By-products never return, one with a metal, Si or B but no C or H leaves no faster than its vapour pressure in that functional allows (where it isn't also a reactant, and the calculated solids and 100 Pa of O2 can make it up; RPBE's is often many powers of ten above the others', and can give false etching), and the face keeps its structure. In a cycle, residues stay on top and block the face, and a solid that their chemical potentials favour is only noted. The precursor was also run by itself, on the steps that all its cycles on this face share, and once more with its metal's carbides, nitrides, oxides and phosphides free to grow and one atomic layer of the film within reach. Any carbon of its own can also become graphite, with no barrier, in a third such run, and in no other. In those three its own O, and its N except on a nitride, are crowded as its other fragments are. No other solid has a surface of its own, so the model can miss the growth of an oxide that ends a real window. The cycles ended sooner only where they repeated exactly, or were very slow to integrate. Any others are marked as still changing if their deposit varied by over 5% plus 0.005 atoms a nm² in the last 30, unless they swing. A swing's mean can depend on the time steps. The metal and each calculated compound of the film's two elements can grow, with no barrier to nucleation or to mixing, though a bare metal atom reaches a compound only through its pure solid, and one atomic layer of the earlier film can react in each cycle, or in the whole of a reactant's run by itself. Many windows rest on that depth. Bare foreign adatoms that are under 1e-20 a site name no solid, unless the face also holds islands of them, or bare carbon chains.", "crowding": "A fragment's binding weakens as in DFT's layers of it, or of one with the same two or more atoms other than H, and steeply beyond the densest, which a small cell can make too sharp for a large ligand. Any other, and NH3, is raised by the layer's spreading pressure times its van der Waals footprint, and if it's volatile by at most its binding. Any attraction in DFT's layers is left out, unless single atoms gather into islands. A gas with a calculated vapour pressure counts as volatile above 1e-4 Pa, a sharp switch that can itself start or stop the growth. Only this cycle's own layers lend their curves, so another cycle on this face may crowd the same fragment differently. A molecule that may lie on top of the layer takes almost no room, so one that evaporates slowly can pile up past a layer. A metal complex's saddle is raised as its reactants are, and any other by the mean of its two sides. There are no hydrogen bonds between unlike species, so NH3 and H2O are hindered too much. In 5678 of our rev-vdW-DF2 calculations of a fragment or a saddle in a layer of another, made after this rule was chosen, the mean rise was 0.52 eV, and 0.80 eV by this rule, whose mean error was 0.50 eV (77% of the rises' mean size). 40% of those layers were of O, CO, Cl or F, and 75% on pure metals. A full layer can jam, since a step's products need their whole size in it, which can give a false lack of growth. Growth can be very sensitive to those sizes: making one residue 7% smaller cut one cycle's a hundredfold, and giving fragments that differ only in H their own sizes, in place of one, moved some onsets by over 200 K, in several functionals alike. The model also assumes that H crowds only H, that bare metal atoms crowd only each other, that a co-reactant's own O, N, halogen, Si, B, Al or Zn species crowd only each other (but for O beside a halide or oxide precursor), and that all the rest crowd each other. In DFT's layers those groups do crowd each other. The assumption stands in for a real layer's defects and for reactions on top of it, so the groups' amounts can add up to more than a real face holds. One further run has a single group."}, "checks_against_measurements": ["This model missed our pass mark against published processes (70% of each outcome right, and temperatures within 50 K, better than guessing their median and 75% in order). So did an earlier version, whose cases guided its changes. It ran at its own doses, on flat faces, and is fitted to no case, but wasn't built blind to any. Growth counted, self-limited or not, at any temperature that the paper tried, unless one foreign solid stayed favoured. The figures are rev-vdW-DF2's. Its new cases are too few for a pass. Of 6 processes that grew the metal, it grew it in 3, but all of those are just old cases with one more dose. In 6 that grew an oxide or a nitride, it grew no metal, but nothing else either. For 7 precursors, its temperatures of decomposition were a mean 219 K from the published ones (42% of the absolute temperature; +162 K with its sign), or 120 K (23%; +40 K) if their carbon can become graphite, against 85 K for guessing their median. Many of the published ones are only upper bounds, and one is disputed. On the old cases, which are no test of the changes, it grew the metal in 19 of the 24 that did (RPBE in 4, and rev-vdW-DF2 in 2 if every adsorbate crowds every other), and wrongly in 3 of the 11 that didn't. It was off by 78 K (16%; +58 K) in 18 lowest reported temperatures of growth, against 47 K for guessing, and by 267 K (50%; +255 K) in 8 of decomposition, or 126 K (24%; +37 K) with graphite, against 86 K. Temperatures outside 50 to 650 °C count as those ends, and without graphite 9 of the 15 precursors didn't decompose below 650 °C. Most of the processes that grew the metal burn the ligands of Ru, Rh or Ir, and none confirms the model's growth from a chloride, or of a silicide or an aluminide.", "The model also missed our pass mark on published processes for Co, Cu, Ni, Pt, W and four nitrides, with no silicide or aluminide among them. They were listed beforehand, but the model was then changed after runs on closely related cycles, and a few weren't calculated. In rev-vdW-DF2 it grew the metal in 13 of 15 that did (7 if every adsorbate crowds every other, and 4 in RPBE), though two of those were only a Cu precursor's own decomposition. The count stayed at 13 until more of nitrogen's steps were added, which made it 14, but that came after these results had been seen, so the gain is no test. It grew the metal in just 2 of 12 more that had been set aside as poorer tests. It grew a conducting nitride in 2 of 10 that did, and only from 450 °C. Of 28 that gave an oxide, another nitride or nothing, it wrongly grew the conductor in 11 (4 with that crowding), and nothing in 14. With O₂ or O₃ as the only co-reactant, all 12 processes of Co, Cu, Ni and W really gave oxides, but it gave the metal in 7. It was off by a mean 122 K (23% of the absolute temperature; +89 K with its sign) in 11 lowest reported temperatures of growth, most of all on the nitrides, against 79 K for guessing their median. In 11 temperatures of decomposition, many only bounds and none on Cu or Ni, it was off by 264 K (51%; +264 K), or 135 K (26%; +84 K) with graphite, against 66 K. Those figures count as 650 °C the 2 that didn't grow below that, and the 7 that didn't decompose (1 with graphite).", "Against the tabulated enthalpies of 26 whole reactions of 12 precursors (halides, carbonyls and RuO₄), for each molecule of precursor, the mean absolute error was 1.57 eV (47% of the mean size) in rev-vdW-DF2, 1.59 (47%) in r²SCAN+rVV10, 1.94 (57%) in optB88-vdW and 1.76 (52%) in RPBE. Every one was too far uphill in every method, so the methods' spread doesn't show this error. VASP repeated three of them in all but RPBE, and was a further 0.05 to 0.36 eV uphill (2% to 13% of the error). In rev-vdW-DF2, 93 differences between them of over 0.3 eV (5.1 on average) were 15% off, and 95% had the right sign. So rev-vdW-DF2 missed our pass mark (0.5 eV and 15%). For 3 that burn two precursors' ligands, the mean absolute error was 5.53 eV (8.9% of the mean size) in rev-vdW-DF2, 4.46 (7.1%) in r²SCAN+rVV10, 5.67 (9.1%) in optB88-vdW and 4.88 (7.8%) in RPBE. So rev-vdW-DF2 missed our pass mark (the same).", "Against 15 barriers of small molecules on Ru, Rh, Ir and NiAl, derived from measurements (three are those of functionals that match molecular beams, one of them RPBE), the mean absolute error was 0.41 eV (46% of the mean size) in rev-vdW-DF2, 0.50 (55%) in r²SCAN+rVV10, 0.35 (39%) in optB88-vdW and 0.16 (18%) in RPBE. On average rev-vdW-DF2 put the 7 from the gas 0.56 eV (77%) too low, the 5 splittings on the surface 0.29 eV (31%) too low and the 3 recombinations 0.28 eV (22%) too high. In rev-vdW-DF2, 29 differences between them of over 0.2 eV (0.87 on average) were 58% off, and 86% had the right sign. So rev-vdW-DF2 missed our pass mark (0.2 eV and 25%, with differences under 50% off and 85% right in sign). RPBE met it. Trends between faces are barely tested. No measured case had a halogen, a precursor or a large ligand, or was on Mo or a silicide.", "Against 9 binding energies of H, O and small molecules on Ru, Rh and Ir, derived from measurements, the mean absolute error was 0.33 eV (29% of the mean size) in rev-vdW-DF2, 0.49 (43%) in r²SCAN+rVV10, 0.33 (29%) in optB88-vdW and 0.29 (25%) in RPBE. In rev-vdW-DF2, all of them were too strong. RPBE's error is mostly that of NH₃ and two alkanes, which it binds too weakly or not at all. In rev-vdW-DF2, 7 differences between them of over 0.2 eV (0.61 on average) were 25% off, and 100% had the right sign. So rev-vdW-DF2 missed our pass mark (0.2 eV and 25%, with differences under 50% off and 85% right in sign). Trends between faces are barely tested. No measured case had a halogen, a precursor or a large ligand, or was on Mo or a compound."], "this_network": {"fragments": 75, "steps": {"with a saddle": 148, "with no saddle on their lowest proposed path": 4, "with an estimated top": 12, "dropped, since a fragment of theirs falls apart by itself": 2, "left out for want of a value": 7}, "layers": 10, "left_out_such_as": ["MoO2(HCl)(NH2)Cl* → MoO2(NH2)Cl* + HCl*", "MoO2(HCl)(NH)Cl* → MoO2(NH)Cl* + HCl*", "MoO2(HCl)(NH2)* → MoO2(NH2)* + HCl*", "MoO2(HCl)(NH)* → MoO2(NH)* + HCl*", "MoCl2* + H* → MoCl* + HCl*", "MoO2(NH3)Cl2* → MoO2(HCl)(NH2)Cl*"]}, "how_steps_are_given": "Each functional's list is the reaction energy and the barrier (electronic, in eV), and log10 of the rate constant per second at 200, 300 and 400 °C. All are for the bare face, and count from reactants that lie apart, so crowding changes them. A rate is the constant times each reactant's coverage, and a landing's is for one site at its dose's pressure. The bonds and the prefactor are rev-vdW-DF2's, and the prefactor goes with the electronic barrier at 300 °C. The lists of fastest steps rank only scissions, chosen transfers and desorption, and not additions or most other reverse steps, which may be faster.", "cycle": {"simulation": "rev-vdW-DF2's at 375 °C", "outcome": "self-limited growth, off the film's composition", "its last cycle's balance for each Mo atom, to two figures, without traces but with side reactions, which an endless supply of gas can make huge": "MoO2Cl2(g) + 190 NH3(g) → MoN(s) + 280 H2(g) + 93 N2(g) + 2 HCl(g) + 2 H2O(g)", "route": "One closed route along that cycle's net flows, for one unit of MoN. Others run beside it, so its net reaction needn't be the balance.", "net": {"reaction": "MoO2Cl2(g) + 4 NH3(g) → MoN(s) + 3 H2(g) + 3/2 N2(g) + 2 HCl(g) + 2 H2O(g)", "electronic energy, and free energy at 200, 300 and 400 °C with each gas at 1 bar, in eV": {"rev-vdW-DF2": [2.73, -0.02, -0.42, -0.83], "r²SCAN+rVV10": [3.12, 0.37, -0.03, -0.44], "optB88-vdW": [2.79, 0.03, -0.37, -0.78], "RPBE": [3.52, 0.76, 0.37, -0.04]}, "agreement": "The functionals disagree on the sign at 300 °C, where they differ by up to 0.79 eV, or 266% of its mean size."}, "doses": [{"dose": "MoO2Cl2", "sum": "MoO2Cl2(g) + MoO2N* → MoN(s) + MoO2Cl2* + 2 O*", "steps": [{"step": "MoO2Cl2(g) → MoO2Cl2*", "rev-vdW-DF2": [-5.44, 0.0, 3.8, 3.7, 3.7], "r²SCAN+rVV10": [-6.04, 0.0, 3.8, 3.7, 3.7], "optB88-vdW": [-5.46, 0.0, 3.8, 3.7, 3.7], "RPBE": [-3.59, 0.0, 3.8, 3.7, 3.7]}, {"step": "MoO2N* → MoON* + O*", "rev-vdW-DF2": [0.74, 1.13, 1.2, 3.3, 4.8], "r²SCAN+rVV10": [0.83, 1.19, 0.6, 2.8, 4.4], "optB88-vdW": [0.72, 1.09, 1.7, 3.7, 5.1], "RPBE": [0.91, 1.27, -0.2, 2.2, 3.8], "bonds_at_the_saddle": "Mo–O 2.48 Å", "log10_prefactor": 13.3}, {"step": "MoON* → MoN(s) + O*, as at a kink, with no saddle by assumption", "reaction_energy_eV": {"rev-vdW-DF2": -0.82, "r²SCAN+rVV10": -0.78, "optB88-vdW": -0.75, "RPBE": -0.5}}]}, {"dose": "NH3", "sum": "MoO2Cl2* + 4 NH3(g) + 2 O* → MoO2N* + 3 H2(g) + 3/2 N2(g) + 2 HCl(g) + 2 H2O(g)", "steps": [{"step": "NH3(g) → NH3*", "times": "4", "rev-vdW-DF2": [-1.28, 0.0, 5.3, 5.2, 5.2], "r²SCAN+rVV10": [-1.35, 0.0, 5.3, 5.2, 5.2], "optB88-vdW": [-1.3, 0.0, 5.3, 5.2, 5.2], "RPBE": [-0.73, 0.0, 5.3, 5.2, 5.2]}, {"step": "NH3* + O* → NH2* + OH*", "times": "4", "rev-vdW-DF2": [0.11, 0.2, 10.8, 10.9, 11.0], "r²SCAN+rVV10": [0.04, 0.15, 11.4, 11.4, 11.4], "optB88-vdW": [0.12, 0.22, 10.6, 10.8, 10.9], "RPBE": [0.17, 0.22, 10.4, 10.7, 10.8], "bonds_at_the_saddle": "N–H 1.38 Å, H–O 1.16 Å", "log10_prefactor": 12.7}, {"step": "2 OH* → H2O* + O*", "times": "2", "note": "Its lowest proposed path had no saddle. Any further barrier is the height of a pose on that path over the lowest one.", "rev-vdW-DF2": [0.31, 0.31, 10.7, 11.4, 11.9], "r²SCAN+rVV10": [0.37, 0.37, 10.0, 10.8, 11.4], "optB88-vdW": [0.32, 0.32, 10.6, 11.3, 11.8], "RPBE": [0.25, 0.25, 11.3, 11.9, 12.3], "log10_prefactor": 14.1}, {"step": "H2O* → H2O(g)", "times": "2", "rev-vdW-DF2": [0.82, 0.82, 7.2, 8.6, 9.5], "r²SCAN+rVV10": [0.92, 0.92, 6.1, 7.7, 8.7], "optB88-vdW": [0.83, 0.83, 7.1, 8.5, 9.4], "RPBE": [0.35, 0.35, 12.3, 12.7, 13.0], "log10_prefactor": 15.8}, {"step": "MoO2Cl2* + NH2* → MoO2(NH2)Cl2*", "times": "4", "rev-vdW-DF2": [0.73, 1.25, 0.2, 2.5, 4.1], "r²SCAN+rVV10": [0.71, 1.25, 0.2, 2.5, 4.2], "optB88-vdW": [0.7, 1.22, 0.5, 2.8, 4.4], "RPBE": [0.48, 1.01, 2.7, 4.6, 5.9], "bonds_at_the_saddle": "Mo–N 2.84 Å", "log10_prefactor": 13.5}, {"step": "MoO2(NH2)Cl2* → MoO2(NH2)Cl* + Cl*", "times": "4", "rev-vdW-DF2": [-1.18, 0.09, 11.9, 12.0, 12.2], "r²SCAN+rVV10": [-1.19, 0.08, 12.0, 12.2, 12.3], "optB88-vdW": [-1.16, 0.08, 12.1, 12.2, 12.3], "RPBE": [-0.93, 0.07, 12.1, 12.2, 12.3], "bonds_at_the_saddle": "Mo–Cl 3.15 Å", "log10_prefactor": 12.9}, {"step": "MoO2(NH2)Cl* → MoO2(NH)Cl* + H*", "times": "4", "rev-vdW-DF2": [0.46, 1.55, -1.3, 1.2, 3.0], "r²SCAN+rVV10": [0.48, 1.65, -2.4, 0.4, 2.3], "optB88-vdW": [0.5, 1.58, -1.7, 0.9, 2.8], "RPBE": [0.57, 1.61, -1.9, 0.7, 2.6], "bonds_at_the_saddle": "N–H 1.49 Å", "log10_prefactor": 14.9}, {"step": "MoO2(NH)Cl* → MoO2NCl* + H*", "times": "2", "rev-vdW-DF2": [0.33, 1.38, 0.2, 2.5, 4.1], "r²SCAN+rVV10": [0.34, 1.44, -0.5, 1.9, 3.6], "optB88-vdW": [0.36, 1.41, -0.1, 2.2, 3.9], "RPBE": [0.36, 1.4, 0.0, 2.3, 4.0], "bonds_at_the_saddle": "N–H 1.45 Å", "log10_prefactor": 14.6}, {"step": "2 H* → H2*", "times": "3", "rev-vdW-DF2": [0.37, 0.56, 6.6, 7.8, 8.6], "r²SCAN+rVV10": [0.29, 0.45, 7.8, 8.8, 9.4], "optB88-vdW": [0.26, 0.44, 7.8, 8.8, 9.4], "RPBE": [0.26, 0.42, 8.0, 8.9, 9.6], "bonds_at_the_saddle": "H–H 1.35 Å", "log10_prefactor": 12.7}, {"step": "H2* → H2(g)", "times": "3", "rev-vdW-DF2": [0.58, 0.58, 9.6, 10.5, 11.2], "r²SCAN+rVV10": [0.69, 0.69, 8.4, 9.5, 10.3], "optB88-vdW": [0.55, 0.55, 9.9, 10.7, 11.3], "RPBE": [0.33, 0.33, 12.3, 12.7, 13.0], "log10_prefactor": 15.6}, {"step": "MoO2(NH)Cl* + Cl* → MoO2(NH)Cl2*", "times": "2", "rev-vdW-DF2": [1.21, 1.33, -0.4, 2.1, 3.8], "r²SCAN+rVV10": [1.31, 1.43, -1.5, 1.2, 3.1], "optB88-vdW": [1.16, 1.28, 0.2, 2.5, 4.2], "RPBE": [0.91, 1.0, 3.1, 5.0, 6.3], "bonds_at_the_saddle": "Mo–Cl 3.34 Å", "log10_prefactor": 13.8}, {"step": "MoO2(NH)Cl2* → MoO2(HCl)NCl*", "times": "2", "note": "Its lowest proposed path had no saddle. Any further barrier is the height of a pose on that path over the lowest one.", "rev-vdW-DF2": [1.26, 1.26, 0.7, 3.0, 4.7], "r²SCAN+rVV10": [1.29, 1.29, 0.5, 2.8, 4.5], "optB88-vdW": [1.27, 1.27, 0.7, 3.0, 4.7], "RPBE": [1.17, 1.17, 1.7, 3.8, 5.4], "log10_prefactor": 14.1}, {"step": "MoO2(HCl)NCl* → MoO2NCl* + HCl*", "times": "2", "note": "Its top isn't a converged saddle, but is held where a learned potential's was.", "rev-vdW-DF2": [-0.14, 0.2, 9.9, 10.2, 10.5], "r²SCAN+rVV10": [-0.16, 0.19, 10.0, 10.3, 10.6], "optB88-vdW": [-0.11, 0.21, 9.7, 10.1, 10.4], "RPBE": [0.06, 0.09, 11.1, 11.2, 11.3], "log10_prefactor": 12.0}, {"step": "MoO2NCl* → MoO2Cl* + N*", "times": "3", "rev-vdW-DF2": [-0.34, 0.87, 4.0, 5.6, 6.8], "r²SCAN+rVV10": [-0.14, 0.93, 3.3, 5.0, 6.3], "optB88-vdW": [-0.29, 0.83, 4.4, 5.9, 7.0], "RPBE": [-0.26, 0.77, 5.1, 6.5, 7.5], "bonds_at_the_saddle": "Mo–N 3.22 Å", "log10_prefactor": 13.3}, {"step": "MoO2NCl* → MoO2N* + Cl*", "rev-vdW-DF2": [-0.2, 0.13, 11.5, 11.7, 11.9], "r²SCAN+rVV10": [-0.13, 0.13, 11.5, 11.7, 11.9], "optB88-vdW": [-0.19, 0.12, 11.6, 11.8, 12.0], "RPBE": [-0.12, 0.12, 11.6, 11.8, 12.0], "bonds_at_the_saddle": "Mo–Cl 3.29 Å", "log10_prefactor": 12.9}, {"step": "MoO2Cl* + Cl* → MoO2Cl2*, with no saddle by assumption", "times": "3", "note": "Many starts of MoO2Cl2* fell apart as they relaxed on the learned potential PET-MAD, so the simulation lets it split and rejoin with no saddle, beside any path that has one. DFT didn't test that.", "reaction_energy_eV": {"rev-vdW-DF2": -0.34, "r²SCAN+rVV10": -0.4, "optB88-vdW": -0.33, "RPBE": -0.31}}, {"step": "HCl* → HCl(g)", "times": "2", "rev-vdW-DF2": [0.44, 0.44, 9.8, 10.4, 10.9], "r²SCAN+rVV10": [0.52, 0.52, 8.9, 9.7, 10.3], "optB88-vdW": [0.47, 0.47, 9.5, 10.2, 10.7], "RPBE": [-0.04, 0.0, 13.0, 13.1, 13.1], "log10_prefactor": 14.3}, {"step": "2 N* → N2*", "times": "3/2", "rev-vdW-DF2": [1.16, 2.63, -15.4, -10.5, -7.1], "r²SCAN+rVV10": [1.11, 2.58, -14.9, -10.0, -6.7], "optB88-vdW": [1.17, 2.56, -14.7, -9.9, -6.6], "RPBE": [1.05, 2.5, -14.0, -9.3, -6.1], "bonds_at_the_saddle": "N–N 2.15 Å", "log10_prefactor": 12.6}, {"step": "N2* → N2(g)", "times": "3/2", "rev-vdW-DF2": [1.45, 1.45, 1.8, 4.4, 6.2], "r²SCAN+rVV10": [1.52, 1.52, 1.1, 3.8, 5.7], "optB88-vdW": [1.38, 1.38, 2.6, 5.0, 6.8], "RPBE": [0.55, 0.55, 11.4, 12.3, 12.9], "log10_prefactor": 17.1}]}]}, "competing_reactions": {"fastest_steps_of_each_reactant_and_ligand": {"MoO2Cl2*": [{"step": "MoO2Cl2* → MoO2Cl* + Cl*, with no saddle by assumption", "note": "Many starts of MoO2Cl2* fell apart as they relaxed on the learned potential PET-MAD, so the simulation lets it split and rejoin with no saddle, beside any path that has one. DFT didn't test that.", "reaction_energy_eV": {"rev-vdW-DF2": 0.34, "r²SCAN+rVV10": 0.4, "optB88-vdW": 0.33, "RPBE": 0.31}}, {"step": "MoO2Cl2* → MoO2Cl* + Cl*", "rev-vdW-DF2": [0.34, 0.37, 9.1, 9.8, 10.2], "r²SCAN+rVV10": [0.4, 0.4, 9.0, 9.7, 10.2], "optB88-vdW": [0.33, 0.35, 9.3, 9.9, 10.4], "RPBE": [0.31, 0.36, 9.2, 9.8, 10.3], "bonds_at_the_saddle": "Mo–Cl 3.30 Å", "log10_prefactor": 13.0}, {"step": "MoO2Cl2* → MoOCl2* + O*", "rev-vdW-DF2": [1.11, 1.68, -4.2, -1.1, 1.1], "r²SCAN+rVV10": [1.22, 1.71, -4.6, -1.4, 0.8], "optB88-vdW": [1.08, 1.66, -4.0, -0.9, 1.2], "RPBE": [1.2, 1.66, -4.0, -0.9, 1.2], "bonds_at_the_saddle": "Mo–O 3.31 Å", "log10_prefactor": 13.7}, {"step": "MoO2Cl2* → MoO2Cl2(g)", "rev-vdW-DF2": [5.44, 5.44, -38.2, -28.2, -21.3], "r²SCAN+rVV10": [6.04, 6.04, -44.6, -33.5, -25.8], "optB88-vdW": [5.46, 5.46, -38.3, -28.4, -21.4], "RPBE": [3.59, 3.59, -18.4, -11.9, -7.4], "log10_prefactor": 19.6}], "NH3*": [{"step": "NH3* + O* → NH2* + OH*", "values": "as above"}, {"step": "NH3* + NH* → 2 NH2*", "rev-vdW-DF2": [0.03, 0.74, 5.2, 6.3, 7.1], "r²SCAN+rVV10": [-0.11, 0.61, 6.5, 7.4, 8.0], "optB88-vdW": [0.01, 0.73, 5.3, 6.4, 7.2], "RPBE": [0.04, 0.69, 5.6, 6.7, 7.4], "bonds_at_the_saddle": "N–H 1.39 Å, N–H 1.22 Å", "log10_prefactor": 12.8}, {"step": "NH3* + N* → NH2* + NH*", "rev-vdW-DF2": [-0.19, 0.85, 4.3, 5.6, 6.5], "r²SCAN+rVV10": [-0.21, 0.8, 4.8, 6.0, 6.9], "optB88-vdW": [-0.2, 0.87, 4.0, 5.3, 6.3], "RPBE": [-0.06, 0.88, 3.9, 5.3, 6.2], "bonds_at_the_saddle": "N–H 1.20 Å, N–H 1.45 Å", "log10_prefactor": 13.0}, {"step": "NH3* → NH3(g)", "rev-vdW-DF2": [1.28, 1.28, 2.6, 4.8, 6.3], "r²SCAN+rVV10": [1.35, 1.35, 1.9, 4.2, 5.7], "optB88-vdW": [1.3, 1.3, 2.5, 4.7, 6.2], "RPBE": [0.73, 0.73, 8.5, 9.7, 10.4], "log10_prefactor": 16.1}, {"step": "NH3* → NH2* + H*", "rev-vdW-DF2": [-0.25, 1.12, 2.8, 4.5, 5.7], "r²SCAN+rVV10": [-0.26, 1.17, 2.3, 4.1, 5.3], "optB88-vdW": [-0.2, 1.15, 2.4, 4.2, 5.4], "RPBE": [-0.05, 1.24, 1.5, 3.4, 4.8], "bonds_at_the_saddle": "N–H 1.48 Å", "log10_prefactor": 14.3}]}, "the_precursor_alone": {"about": "One dose and purge of the precursor on the clean face at 400 °C, in rev-vdW-DF2's simulation.", "gases_given_off_less_taken_up_per_nm2": {"MoO2Cl2(g)": -3.0, "MoOCl3(g)": 0.011}, "left_on_each_nm2": {"N*": 5.0, "MoO2Cl2*": 3.0}, "one_of_its_routes": "MoO2Cl2(g) → MoO2Cl2*", "steps": [{"step": "MoO2Cl2(g) → MoO2Cl2*", "values": "as above"}]}, "by_thermodynamics": {"about": "Each reactant's most favourable overall reaction by itself or with the film, whatever its rate, among the calculated solids and this network's gases, by rev-vdW-DF2's free energy at 300 °C.", "MoO2Cl2": {"reaction": "Mo2N(s) + MoO2Cl2(g) → MoCl2(s) + MoO2(s) + MoN(s)", "electronic energy, and free energy at 200, 300 and 400 °C with each gas at 1 bar, in eV": {"rev-vdW-DF2": [-2.44, -1.18, -0.93, -0.69], "r²SCAN+rVV10": [-2.93, -1.68, -1.43, -1.18], "optB88-vdW": [-2.72, -1.46, -1.22, -0.97], "RPBE": [-0.62, 0.64, 0.89, 1.13]}, "agreement": "The functionals disagree on the sign at 300 °C, where they differ by up to 2.32 eV, or 208% of its mean size."}, "NH3": {"reaction": "Mo2N(s) + NH3(g) → 2 MoN(s) + 3/2 H2(g)", "electronic energy, and free energy at 200, 300 and 400 °C with each gas at 1 bar, in eV": {"rev-vdW-DF2": [-0.3, -0.66, -0.67, -0.69], "r²SCAN+rVV10": [-0.24, -0.6, -0.61, -0.63], "optB88-vdW": [-0.39, -0.75, -0.76, -0.78], "RPBE": [0.36, 0.0, -0.01, -0.03]}, "agreement": "The functionals agree on the sign at 300 °C, where they differ by up to 0.75 eV, or 146% of its mean size."}}, "decomposition_in_the_gas": {"method": "Single points in Gaussian bases in our DFT code, on PBE0-D3(BJ) structures, for the single steps that a search with the learned potential OrbMol-v2 found likeliest. Saddles have transition-state theory's rates, and bonds that break without one a ceiling, from rejoining at every collision. The rates are for 10 Pa of the vapour in 100 Pa of N2, and are forward ones alone, so less is lost where the products rejoin. Surfaces, chains and routes of several steps aren't counted, and can be far faster. Against 5 measured rates of silanes' and aluminium alkyls' eliminations at high pressure, the rates were off by a mean factor of 18.1 in ωB97M-V, 19.8 in PBE0-D3(BJ) and 86.0 in r²SCAN-D4. As free-energy barriers, in ωB97M-V, 8 differences between them of over 0.2 eV (0.68 on average) were 29% off, and 100% had the right sign. So ωB97M-V missed our pass mark (tenfold, with differences under 50% off and 85% right in sign). No transition metal's rate was checked, nor the slowing at low pressure. These rates aren't in the simulation.", "MoO2Cl2": {"fastest_at_400_°C": "MoO2Cl2 → MoO2Cl + Cl", "log10 of a ceiling on the calculated channels' forward rate per second at 200, 300 and 400 °C": {"ωB97M-V": [-27.8, -20.4, -15.4], "PBE0-D3(BJ)": [-28.8, -21.3, -16.1], "r²SCAN-D4": [-30.6, -22.7, -17.2], "ωB97M(2)": [-29.0, -21.4, -16.2], "CCSD(T)": [-27.8, -20.5, -15.4]}}, "NH3": {"fastest_at_400_°C": "NH3 → NH2 + H", "log10 of a ceiling on the calculated channels' forward rate per second at 200, 300 and 400 °C": {"ωB97M-V": [-38.2, -29.6, -23.6], "PBE0-D3(BJ)": [-36.8, -28.6, -22.7], "r²SCAN-D4": [-36.3, -28.1, -22.3], "ωB97M(2)": [-38.4, -29.8, -23.8], "CCSD(T)": [-37.9, -29.4, -23.5]}}}}, "simulated_growth": {"about": "Simulated every 25 °C. Growth is the metal's atoms a nm² in the last cycle, and counts from 0.15. It's unlimited, as in chemical vapour deposition, if it's over 30 or if a dose of the precursor by itself still deposits over a quarter as much after 200 to 1,900 s of it, on the shared steps, which lack any traps or routes that this cycle's add. That deposit may then still be changing, by tenfold or more. What one reactant deposits otherwise is named at about that share, and etching is a net loss of the metal. Such rates assume an endless supply of gas. Self-limited growth needn't be saturated, since the cycle may clear the residues that stop a reactant by itself. A window is where growth is self-limited, the metal's share of the deposit is within 9 at.% of the film's, the precursor doesn't go on depositing with its residues, and no foreign solid is named. One is named only if it's favoured at the end of every dose (in unlimited growth, of the precursor's), among the elements and the incomplete set of compounds, nearly all binary, that were calculated. The face also has to hold over one atom a nm² of each of its foreign elements, even if only in whole ligands, so a solid may be favoured within a window too. Of several, the one that gains most for each of its atoms is named, though another may be more stable. All four functionals put every checked deposition from a halide, a carbonyl or RuO4 too far uphill, by about half of its enthalpy's mean size, so a lack of growth, or etching, may be false even where they agree.", "doubt": "On a nitride the model has only some of the states through which a real cycle may run, and the metal has to lose its halogens and organic ligands before it joins the film. That can decide the outcome, so a lack of growth may be false. In rev-vdW-DF2 a deposit of another composition grows at 350 to 625 °C, which doesn't count as the film. At 350 °C the solids gain 1.0 N for each Mo. MoO2Cl or MoOCl2 leaves as fast as its vapour pressure in the model allows at 450 °C in rev-vdW-DF2; 350 and 500 to 525 °C in r²SCAN+rVV10; 350 and 475 to 525 °C in optB88-vdW. That rate is an upper bound, and the pressure can be several powers of ten off, so any etching, onset or end of growth there is unsure. Near or below the simulated amounts of N*, DFT's layers rebuild the face or react, so their saturation is unsure, and a real face may go on reacting.", "rev-vdW-DF2": {"outcomes": {"50 to 325 °C": "no growth of Mo2N", "350 to 625 °C": "self-limited growth, off the film's composition", "650 °C": "etching"}, "°C": [100, 150, 200, 250, 300, 350, 400], "Mo in a cycle": [0, 0, 0, 0, 0.073, 0.16, 0.25], "N in a cycle": [0, 0, 0, 0, 0.073, 0.16, 0.25], "Mo from the precursor alone": [0, 0, 0, 0, 0, 0, 0], "still_changing_in_the_last_cycle": "50 and 275 °C", "at_325_°C_where_the_cycles_give_no_growth": {"left_on_each_nm2": {"N*": 11, "O*": 2.4, "MoO2NCl*": 2.0, "MoO2N*": 0.27}, "most_limiting_step": "2 N* → N2*, in the dose and purge of NH3. Its barrier on the bare face is 2.63 eV. Made ten times faster both ways, it raises the growth a few cycles later from 0.097 to 0.18, the most of 13 tried that pile up no residue. Over the last 20 of 200 more cycles the mean growth is 0.18 with that haste, and 0.097 without."}}, "r²SCAN+rVV10": {"outcomes": {"50 °C": "no growth of Mo2N, with solid MoO2 favoured", "75 to 325 °C": "no growth of Mo2N", "350 to 625 °C": "self-limited growth, off the film's composition", "650 °C": "etching"}, "°C": [100, 150, 200, 250, 300, 350, 400], "Mo in a cycle": [0, 0, 0, 0, 0.009, 0.16, 0.36], "N in a cycle": [0, 0, 0, 0, 0.009, 0.16, 0.36], "Mo from the precursor alone": [0, 0, 0, 0, 0, 0, 0], "still_changing_in_the_last_cycle": "75 °C", "at_325_°C_where_the_cycles_give_no_growth": {"left_on_each_nm2": {"N*": 11, "MoO2NCl*": 2.4, "O*": 2.3}, "most_limiting_step": "2 N* → N2*, in the dose and purge of NH3. Its barrier on the bare face is 2.58 eV. Made ten times faster both ways, it raises the growth a few cycles later from 0.072 to 0.17, the most of 14 tried that pile up no residue. Over the last 20 of 200 more cycles the mean growth is 0.17 with that haste, and 0.072 without."}}, "optB88-vdW": {"outcomes": {"50 °C": "no growth of Mo2N, with solid MoO2 favoured", "75 to 250 °C": "no growth of Mo2N", "275 to 350 °C": "no growth of Mo2N, with solid MoO2 favoured", "375 to 400 °C": "no growth of Mo2N", "425 to 575 °C": "self-limited growth, off the film's composition", "600 °C": "no growth of Mo2N", "625 to 650 °C": "etching"}, "°C": [100, 150, 200, 250, 300, 350, 400], "Mo in a cycle": [0, 0, 0, 0, 0.026, 0.068, 0.12], "N in a cycle": [0, 0, 0, 0, 0.026, 0.068, 0.12], "Mo from the precursor alone": [0, 0, 0, 0, 0, 0, 0], "still_changing_in_the_last_cycle": "275 to 300 °C", "at_400_°C_where_the_cycles_give_no_growth": {"left_on_each_nm2": {"N*": 11, "O*": 3.2, "MoO2N*": 1.1, "MoO2NCl*": 0.89}, "most_limiting_step": "MoO2(HCl)NCl* → MoO2NCl* + HCl*, in the dose and purge of NH3. Its barrier on the bare face is 0.21 eV. Made ten times faster both ways, it raises the growth a few cycles later from 0.12 to 0.23, the most of 18 tried that pile up no residue. Over the last 20 of 200 more cycles the mean growth is 0.21 with that haste, and 0.12 without."}}, "RPBE": {"outcomes": {"50 to 450 °C": "no growth of Mo2N", "475 to 525 °C": "etching", "550 to 575 °C": "etching; a dose converts or removes nearly all of the main solid within reach, so the amounts may depend on that assumed depth", "600 °C": "etching", "625 to 650 °C": "etching; a dose converts or removes nearly all of the main solid within reach, so the amounts may depend on that assumed depth"}, "°C": [100, 150, 200, 250, 300, 350, 400], "Mo in a cycle": [0, 0, 0, 0, 0, 0, -0.017], "N in a cycle": [0, 0, 0.012, 0, 0, 0, -0.0084], "Mo from the precursor alone": [0, 0, 0, 0, 0, -0.0082, -0.039], "still_changing_in_the_last_cycle": "225 °C", "at_400_°C_where_the_cycles_give_no_growth": {"left_on_each_nm2": {"N*": 11, "MoO2N*": 3.1, "Cl*": 0.6, "MoO2NCl*": 0.11}}}, "rev-vdW-DF2, if every adsorbate crowds every other": {"50 to 100 °C": "no growth of Mo2N", "125 to 225 °C": "no growth of Mo2N, with solid MoO2 favoured", "250 to 450 °C": "no growth of Mo2N", "475 to 650 °C": "self-limited growth, off the film's composition"}, "rev-vdW-DF2, if a metal atom can join or leave the film with one halogen, as at a kink": {"50 to 325 °C": "no growth of Mo2N", "350 to 625 °C": "self-limited growth, off the film's composition", "650 °C": "etching"}}, "one_simulated_cycle": {"about": "Cycle 29 of rev-vdW-DF2's simulation at 375 °C, on each nm². Only the largest amounts are given.", "doses": [{"dose": "MoO2Cl2", "gases_given_off_less_taken_up": {"MoO2Cl2(g)": -0.56, "N2(g)": 0.4}, "left_after_its_purge": {"N*": 11, "O*": 3.7, "MoO2Cl2*": 1.7, "MoO2N*": 0.33, "MoO2NCl*": 0.19}, "change_in_solids": {"MoN(s)": 1.1}}, {"dose": "NH3", "gases_given_off_less_taken_up": {"H2(g)": 65, "NH3(g)": -44, "N2(g)": 22, "HCl(g)": 0.47, "H2O(g)": 0.47, "MoO2Cl2(g)": 0.33}, "left_after_its_purge": {"N*": 11, "MoO2NCl*": 1.6, "O*": 1.5, "MoO2N*": 0.76, "MoO2Cl2*": 0.38, "Cl*": 0.12}, "change_in_solids": {"MoN(s)": -0.85}}]}, "simulated_window_up_to_400_°C": {"rev-vdW-DF2": "none", "r²SCAN+rVV10": "none", "optB88-vdW": "none", "RPBE": "none", "agreement": "No functional has one.", "rev-vdW-DF2, if every adsorbate crowds every other": "none", "rev-vdW-DF2, if the steps whose tops weren't found have no barrier": "none", "rev-vdW-DF2, if a metal atom can join or leave the film with one halogen, as at a kink": "none", "self-limited growth, without the window's other conditions": {"rev-vdW-DF2": "350 to 400 °C", "r²SCAN+rVV10": "350 to 400 °C", "optB88-vdW": "none", "RPBE": "none"}}}